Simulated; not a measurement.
{"formula": "Ba2Ca2P2Se", "space_group": "I4/mmm", "property": "electric field gradients and quadrupole couplings", "method": {"name": "r²SCAN+rVV10", "program": "dft", "known_error": "In our tests on 74 crystals, 83 quadrupole couplings of various elements lay typically 10% from the measured ones, and within 25% four times in five, though small ones can be far off."}, "notes": ["The gradients are for atoms at rest. Vzz is the tensor's principal value of largest size. A coupling is the size of eQVzz/h, for the isotope's tabulated quadrupole moment Q (Stone, IAEA, INDC(NDS)-0833, 2021)."], "caution": "The crystal's structure or ground state is in some doubt; see the notes after the results.", "values": {"sites": {"Ba": {"Vzz_1e21_V_per_m2": -16.7, "asymmetry": 0.0, "Vzz_axis": "along c (along its bonds to P and Se)", "isotope": "137Ba", "quadrupole_coupling_size_MHz": 95.0, "highest_NQR_line_MHz": 47.5}, "Ca": {"Vzz_1e21_V_per_m2": -5.97, "asymmetry": 0.27, "isotope": "43Ca", "quadrupole_coupling_size_MHz": 5.89, "highest_NQR_line_MHz": 1.25}, "P": {"Vzz_1e21_V_per_m2": -3.97, "asymmetry": 0.0}, "Se": {"Vzz_1e21_V_per_m2": 4.86, "asymmetry": 0.0}}}, "structure": {"cell": {"a": 5.207, "c": 16.902}, "sites": [["Ba", "4e", 0, 0, 0.1854], ["Ca", "4c", 0, 0.5, 0], ["P", "4e", 0, 0, 0.3754], ["Se", "2a", 0, 0, 0]], "relaxed_in": "r²SCAN+rVV10", "starting_structure": "a guess, made by putting other elements into a structure that a learned potential had relaxed, and scaling its cell"}, "ground_state": {"method": "r²SCAN+rVV10", "program": "dft", "energy_above_hull_meV_per_atom": 349, "magnetic_order": "none"}, "notes_on_the_results": {"notes": ["The remaining notes are on the crystal's structure and ground state.", "At its size, the gap in r²SCAN+rVV10 is typically 20 to 40% too narrow, by our tests, and can be under half the real one."]}, "run_times": {"this_property": ["r²SCAN+rVV10 single point with electric field gradients (7 atoms, 147 k-points): 12 s on 4 vCPUs (AMD EPYC)."]}}